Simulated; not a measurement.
{"series": "Light impurities in orthorhombic MoN, between the sites", "what_changes": "the guest", "about": "These values are gathered from the members' own records, and the series may have further members that aren't given here. A pair of members is compared in the methods that have both. The methods disagree on it if two put it in opposite orders, each by more than any stated margin, and it's otherwise too close to tell if one is within that margin. Signs are counted likewise. A percentage is null where the mean size is within the margin. Agreement between methods doesn't show that they're right.", "quantities": [{"quantity": "the static solution energy from the guest's element, in eV", "methods_and_checks": ["Calculated in VASP, in an ideal crystal, at r²SCAN's structures, which began from learned potentials' searches. The other methods are single points. We found no sound measurement for this sort of guest and host, so these values are unchecked."], "members": [{"member": "H", "note": "The guest's element is taken as H₂ gas. Its own record lists a doubt.", "r²SCAN": 1.92, "r²SCAN+rVV10": 1.9, "PBEsol": 1.89, "RPBE": 2.08}, {"member": "He", "note": "The guest's element is taken as He gas. Its own record lists a doubt.", "r²SCAN": 4.19, "r²SCAN+rVV10": 4.22, "PBEsol": 4.76, "RPBE": 4.66}, {"member": "B", "note": "The guest's element is taken as α-rhombohedral B. Its own record lists a doubt.", "r²SCAN": 3.38, "r²SCAN+rVV10": 3.49, "PBEsol": 3.5, "RPBE": 3.14}, {"member": "C", "note": "The guest's element is taken as diamond, which is not its standard state. In its lowest form the guest has taken a host atom's site, and pushed that atom out. Its own record lists a doubt.", "r²SCAN": 3.29, "r²SCAN+rVV10": 3.38, "PBEsol": 3.52, "RPBE": 3.06}, {"member": "O", "note": "The guest's element is taken as O₂ gas. In its lowest form the guest has taken a host atom's site, and pushed that atom out. In the lowest interstitial at least one of the host's atoms has left its own site, which may take a high barrier. The values assume that such an atom stays near, though it may go off altogether and leave the guest with a vacancy. By the quicker settings, the guest in the undisturbed crystal lies about 2.4 eV higher, and would have a higher solution energy, a stronger binding to vacancies and perhaps a lower barrier, by up to that much. Its own record lists a doubt.", "PBEsol": 1.25, "RPBE": 1.34}, {"member": "F", "note": "The guest's element is taken as F₂ gas. Its own record lists a doubt.", "r²SCAN+rVV10": 1.51, "PBEsol": 2.3, "RPBE": 2.06}, {"member": "P", "note": "The guest's element is taken as P₂ gas, which is not its standard state. In its lowest form the guest has taken a host atom's site, and pushed that atom out. Its own record lists a doubt.", "r²SCAN+rVV10": 3.53, "PBEsol": 3.48, "RPBE": 3.54}, {"member": "S", "note": "The guest's element is taken as S₂ gas, which is not its standard state. In its lowest form the guest has taken a host atom's site, and pushed that atom out. Its own record lists a doubt.", "r²SCAN+rVV10": 3.37, "PBEsol": 3.39, "RPBE": 3.55}, {"member": "Cl", "note": "The guest's element is taken as Cl₂ gas. In its lowest form the guest has taken a host atom's site, and pushed that atom out. Its own record lists a doubt.", "r²SCAN": 5.76, "r²SCAN+rVV10": 5.69, "PBEsol": 5.85, "RPBE": 5.99}, {"member": "Ar", "note": "The guest's element is taken as Ar gas. In its lowest form the guest has taken a host atom's site, and pushed that atom out. Its own record lists a doubt.", "r²SCAN": 12.7, "r²SCAN+rVV10": 12.67, "PBEsol": 12.61, "RPBE": 12.77}, {"member": "Br", "note": "The guest's element is taken as Br₂ gas, which is not its standard state. In its lowest form the guest has taken a host atom's site, and pushed that atom out. Its own record lists a doubt.", "r²SCAN": 7.94, "r²SCAN+rVV10": 7.88, "PBEsol": 7.94, "RPBE": 8.02}, {"member": "I", "note": "The guest's element is taken as I₂ gas, which is not its standard state. In its lowest form the guest has taken a host atom's site, and pushed that atom out. Its own record lists a doubt.", "r²SCAN": 11.75, "r²SCAN+rVV10": 11.67, "PBEsol": 11.46, "RPBE": 11.38}]}, {"quantity": "the static migration barrier in the easiest direction, in eV", "methods_and_checks": [{"for": ["H"], "about": "Calculated in VASP, in an ideal crystal, at r²SCAN's structures, which began from learned potentials' searches. The other methods are single points. A check against measurements of hydrogen in compounds had too few cases for a verdict."}, {"for": ["He", "F", "P", "S", "Cl", "Ar", "Br", "I"], "about": "Calculated in VASP, in an ideal crystal, at r²SCAN's structures, which began from learned potentials' searches. The other methods are single points. We found no sound measurement for this sort of guest and host, so these values are unchecked."}, {"for": ["B", "C", "O"], "about": "Calculated in VASP, in an ideal crystal, at r²SCAN's structures, which began from learned potentials' searches. The other methods are single points. A check against measurements of B, C, N or O in compounds had too few cases for a verdict."}], "members": [{"member": "H", "note": "With vacancies in equilibrium, r²SCAN has at most about 10^-4 of the guests as interstitials at 400 °C. Its own record lists a doubt.", "r²SCAN": 0.53, "r²SCAN+rVV10": 0.6, "PBEsol": 1.01, "RPBE": 0.69}, {"member": "He", "note": "With vacancies in equilibrium, r²SCAN has at most about 10^-16 of the guests as interstitials at 400 °C. Its own record lists a doubt.", "r²SCAN": 0.99, "r²SCAN+rVV10": 1.05, "PBEsol": 1.15, "RPBE": 0.91}, {"member": "B", "note": "With vacancies in equilibrium, r²SCAN has at most about 10^-16 of the guests as interstitials at 400 °C. Its own record lists a doubt.", "r²SCAN": 1.23, "r²SCAN+rVV10": 1.2, "PBEsol": 1.41, "RPBE": 1.31}, {"member": "C", "note": "In its lowest form the guest has taken a host atom's site, and pushed that atom out. With vacancies in equilibrium, r²SCAN has at most about 10^-17 of the guests as interstitials at 400 °C. Its own record lists a doubt.", "r²SCAN": 3.23, "r²SCAN+rVV10": 3.23, "PBEsol": 3.39, "RPBE": 3.35}, {"member": "O", "note": "In its lowest form the guest has taken a host atom's site, and pushed that atom out. In the lowest interstitial at least one of the host's atoms has left its own site, which may take a high barrier. The values assume that such an atom stays near, though it may go off altogether and leave the guest with a vacancy. By the quicker settings, the guest in the undisturbed crystal lies about 2.4 eV higher, and would have a higher solution energy, a stronger binding to vacancies and perhaps a lower barrier, by up to that much. With vacancies in equilibrium, r²SCAN has at most about 10^-17 of the guests as interstitials at 400 °C. Its own record lists a doubt.", "r²SCAN": 2.57, "r²SCAN+rVV10": 2.61, "PBEsol": 2.62, "RPBE": 2.31}, {"member": "F", "note": "With vacancies in equilibrium, r²SCAN has at most about 10^-12 of the guests as interstitials at 400 °C. Its own record lists a doubt.", "r²SCAN": 1.61, "r²SCAN+rVV10": 1.63, "PBEsol": 1.77, "RPBE": 1.65}, {"member": "P", "note": "In its lowest form the guest has taken a host atom's site, and pushed that atom out. With vacancies in equilibrium, r²SCAN has at most about 10^-16 of the guests as interstitials at 400 °C. Its own record lists a doubt.", "r²SCAN": 3.3, "r²SCAN+rVV10": 3.29, "PBEsol": 3.38, "RPBE": 3.26}, {"member": "S", "note": "In its lowest form the guest has taken a host atom's site, and pushed that atom out. With vacancies in equilibrium, r²SCAN has at most about 10^-16 of the guests as interstitials at 400 °C. Its own record lists a doubt.", "r²SCAN": 4.55, "r²SCAN+rVV10": 4.54, "PBEsol": 4.6, "RPBE": 4.4}, {"member": "Cl", "note": "In its lowest form the guest has taken a host atom's site, and pushed that atom out. With vacancies in equilibrium, r²SCAN has at most about 10^-15 of the guests as interstitials at 400 °C. Its own record lists a doubt.", "r²SCAN": 4.92, "r²SCAN+rVV10": 5.01, "PBEsol": 5.17, "RPBE": 4.56}, {"member": "Ar", "note": "In its lowest form the guest has taken a host atom's site, and pushed that atom out. With vacancies in equilibrium, r²SCAN has at most about 10^-33 of the guests as interstitials at 400 °C. Its own record lists a doubt.", "r²SCAN": 2.21, "r²SCAN+rVV10": 2.28, "PBEsol": 2.61, "RPBE": 1.96}, {"member": "Br", "note": "In its lowest form the guest has taken a host atom's site, and pushed that atom out. With vacancies in equilibrium, r²SCAN has at most about 10^-14 of the guests as interstitials at 400 °C. Its own record lists a doubt.", "r²SCAN": 4.8, "r²SCAN+rVV10": 4.87, "PBEsol": 4.95, "RPBE": 4.47}, {"member": "I", "note": "In its lowest form the guest has taken a host atom's site, and pushed that atom out. With vacancies in equilibrium, r²SCAN has at most about 10^-26 of the guests as interstitials at 400 °C. Its own record lists a doubt.", "r²SCAN+rVV10": 4.47, "PBEsol": 4.99, "RPBE": 4.13}]}, {"quantity": "log₁₀ of a lone interstitial's diffusivity in m²/s, in the fastest direction at 400 °C, by transition-state theory with the guest's own vibrations", "methods_and_checks": [{"for": ["H"], "about": "Calculated in VASP, in an ideal crystal, at r²SCAN's structures, which began from learned potentials' searches. The other methods are single points. A check against measurements of hydrogen in compounds had too few cases for a verdict."}, {"for": ["He", "F", "P", "S", "Cl", "Ar", "Br", "I"], "about": "Calculated in VASP, in an ideal crystal, at r²SCAN's structures, which began from learned potentials' searches. The other methods are single points. We found no sound measurement for this sort of guest and host, so these values are unchecked."}, {"for": ["B", "C", "O"], "about": "Calculated in VASP, in an ideal crystal, at r²SCAN's structures, which began from learned potentials' searches. The other methods are single points. A check against measurements of B, C, N or O in compounds had too few cases for a verdict."}], "members": [{"member": "H", "note": "With vacancies in equilibrium, r²SCAN has at most about 10^-4 of the guests as interstitials at 400 °C. Its own record lists a doubt.", "r²SCAN": -10.1, "r²SCAN+rVV10": -10.5, "PBEsol": -13.9, "RPBE": -11.5}, {"member": "He", "note": "With vacancies in equilibrium, r²SCAN has at most about 10^-16 of the guests as interstitials at 400 °C. Its own record lists a doubt.", "r²SCAN": -13.8, "r²SCAN+rVV10": -14.3, "PBEsol": -15.0, "RPBE": -13.3}, {"member": "B", "note": "With vacancies in equilibrium, r²SCAN has at most about 10^-16 of the guests as interstitials at 400 °C. Its own record lists a doubt.", "r²SCAN": -15.2, "r²SCAN+rVV10": -15.0, "PBEsol": -16.5, "RPBE": -16.0}, {"member": "C", "note": "In its lowest form the guest has taken a host atom's site, and pushed that atom out. With vacancies in equilibrium, r²SCAN has at most about 10^-17 of the guests as interstitials at 400 °C. Its own record lists a doubt.", "r²SCAN": -30.4, "r²SCAN+rVV10": -30.4, "PBEsol": -31.5, "RPBE": -31.3}, {"member": "O", "note": "In its lowest form the guest has taken a host atom's site, and pushed that atom out. In the lowest interstitial at least one of the host's atoms has left its own site, which may take a high barrier. The values assume that such an atom stays near, though it may go off altogether and leave the guest with a vacancy. By the quicker settings, the guest in the undisturbed crystal lies about 2.4 eV higher, and would have a higher solution energy, a stronger binding to vacancies and perhaps a lower barrier, by up to that much. With vacancies in equilibrium, r²SCAN has at most about 10^-17 of the guests as interstitials at 400 °C. Its own record lists a doubt.", "r²SCAN": -26.6, "r²SCAN+rVV10": -26.9, "PBEsol": -27.1, "RPBE": -24.7}, {"member": "F", "note": "With vacancies in equilibrium, r²SCAN has at most about 10^-12 of the guests as interstitials at 400 °C. Its own record lists a doubt.", "r²SCAN": -18.8, "r²SCAN+rVV10": -18.9, "PBEsol": -19.8, "RPBE": -19.0}, {"member": "P", "note": "In its lowest form the guest has taken a host atom's site, and pushed that atom out. With vacancies in equilibrium, r²SCAN has at most about 10^-16 of the guests as interstitials at 400 °C. Its own record lists a doubt.", "r²SCAN": -31.2, "r²SCAN+rVV10": -31.1, "PBEsol": -31.7, "RPBE": -30.7}, {"member": "S", "note": "In its lowest form the guest has taken a host atom's site, and pushed that atom out. With vacancies in equilibrium, r²SCAN has at most about 10^-16 of the guests as interstitials at 400 °C. Its own record lists a doubt.", "r²SCAN": -41.1, "r²SCAN+rVV10": -40.9, "PBEsol": -41.2}, {"member": "Cl", "note": "In its lowest form the guest has taken a host atom's site, and pushed that atom out. With vacancies in equilibrium, r²SCAN has at most about 10^-15 of the guests as interstitials at 400 °C. Its own record lists a doubt.", "r²SCAN": -43.9, "r²SCAN+rVV10": -44.5, "PBEsol": -45.7, "RPBE": -41.1}, {"member": "Ar", "note": "In its lowest form the guest has taken a host atom's site, and pushed that atom out. With vacancies in equilibrium, r²SCAN has at most about 10^-33 of the guests as interstitials at 400 °C. Its own record lists a doubt.", "r²SCAN": -23.9, "r²SCAN+rVV10": -24.5, "PBEsol": -26.8, "RPBE": -22.2}, {"member": "Br", "note": "In its lowest form the guest has taken a host atom's site, and pushed that atom out. With vacancies in equilibrium, r²SCAN has at most about 10^-14 of the guests as interstitials at 400 °C. Its own record lists a doubt.", "r²SCAN": -43.0, "r²SCAN+rVV10": -43.5, "PBEsol": -44.1, "RPBE": -40.3}, {"member": "I", "note": "In its lowest form the guest has taken a host atom's site, and pushed that atom out. With vacancies in equilibrium, r²SCAN has at most about 10^-26 of the guests as interstitials at 400 °C. Its own record lists a doubt.", "r²SCAN+rVV10": -40.6, "PBEsol": -44.3, "RPBE": -37.8}]}]}